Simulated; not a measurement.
{"formula": "CoMn4O8", "space_group": "R-3m", "property": "orbital make-up of the electronic states", "method": {"name": "r²SCAN+U (U = 2.3 eV on Co and 1.7 eV on Mn), with Löwdin's projections of the states", "program": "our DFT code", "known_error": "In our tests on eleven compounds of Cr to Ni, VASP's U, which acts on other orbitals than our DFT code's, gave the d states 1 to 9 points more of the valence edge, in one made the lowest empty state another band's, and moved the d states' centre up by up to 0.4 eV and the anion's p down by up to 0.6 in the five where those were compared, while another choice of orbitals often changes a share by 10 to 60% of itself."}, "notes": ["Our DFT code projects the states on free atoms' orbitals, made orthogonal by Löwdin's method, and our own script averages over energy, so counts and shares are approximate.", "A shell's centre is the mean energy of the middle 80% of its filled states, over all its element's atoms, and its marks are the means around their 10% and 90% points. Its count includes its share of the bonds, so a formally empty shell has one too.", "What a shell has below the lowest energy that is counted, as in the 2s bands of N, O and F, is left out, so its count can be short.", "Energies are from the valence-band top, and states are counted down to −12 eV. A shell may have gaps between its marks, so its centre is a mean and needn't be a level. Weight in a distant band can pull a mark far out, and the centre too.", "The U lowers the filled states of the shell that it acts on and raises the empty ones, so these figures depend on its size.", "The shares of the highest filled and the lowest empty state are means over any states that are degenerate with them. Those within 0.3 eV can differ, since a flatter band nearby can outweigh that state.", "The rest of the states lies in shells that aren't named, such as most elements' outer s, or in no orbital, as between the atoms. Most metals' empty p shells aren't projected on, so their neighbours' counts and shares take in part of that weight.", "The remaining notes are on the crystal's structure and ground state.", "In our tests on oxides, the gap in r²SCAN with a U missed measured ones by 0.5 eV on average, and was about as often too wide as too narrow.", "r²SCAN+U can choose the wrong magnetic order, or give one to a crystal that really has none."], "caution": "The crystal's structure or ground state is in some doubt; see the notes after the results.", "structure": {"cell": {"a": 5.802, "c": 15.534}, "sites": [["Co", "3a", 0, 0, 0], ["Mn", "3b", 0, 0, 0.5], ["Mn", "9e", 0.5, 0, 0], ["O", "6c", 0, 0, 0.2708], ["O", "18h", 0.1535, 0.8465, 0.6013]], "relaxed_in": "r²SCAN+U (U = 2.3 eV on Co and 1.7 eV on Mn)", "starting_structure": "a calculated one from the Alexandria database"}, "values": {"filled_shells": {"Co 3d": {"electrons_per_atom": 7.2, "centre_eV": -2.61, "lower_mark_eV": -5.7, "upper_mark_eV": -0.5}, "Mn 3d": {"electrons_per_atom": 4.9, "centre_eV": -4.22, "lower_mark_eV": -6.7, "upper_mark_eV": -1.5}, "O 2p": {"electrons_per_atom": 5.0, "centre_eV": -3.9, "lower_mark_eV": -6.2, "upper_mark_eV": -1.6}}, "shares_within_0.3_eV_of_the_valence_band_top_percent": {"Mn 3d": 44, "O 2p": 38, "Co 3d": 15, "the rest": 3}, "shares_within_0.3_eV_of_the_conduction_band_bottom_percent": {"Mn 3d": 51, "O 2p": 41, "Co 3d": 2, "the rest": 7}, "shares_of_the_highest_filled_state_percent": {"Mn 3d": 50, "O 2p": 46, "the rest": 4}, "shares_of_the_lowest_empty_state_percent": {"Mn 3d": 55, "O 2p": 35, "the rest": 9}, "other_spins_edge_below_the_valence_band_top_eV": 0.33, "other_spins_edge_above_the_conduction_band_bottom_eV": 0.51, "top_and_bottom_have_opposite_spins": false}, "ground_state": {"method": "r²SCAN+U", "program": "our DFT code", "energy_above_hull_meV_per_atom": 66, "magnetic_order": "ferrimagnetic"}, "notes_on_the_results": {"notes": ["The remaining notes are on the crystal's structure and ground state.", "The electrons with a U may settle in several states, and this is the lowest that a search found in this cell."]}, "run_times": {"this_property": ["Our DFT code, r²SCAN+U single point with density of states (13 atoms, 6×6×6 k-mesh, 12×12×12 k-mesh for the density of states, spin-polarised): 32 s on 16 vCPUs (AMD EPYC)."]}}